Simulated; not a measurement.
{"subject": "A step of wet etching: the Si–H bond of SiH(SiH₃)₂–H, attacked in water by H₂O₂ with NH₃, as an oxidant, with 3 further water molecules", "context": "The cluster is a free molecule that stands for one site of silicon, with no lattice to hold it. The etchant is met in the SC-1 clean. Clusters and etchants are crossed systematically, so this needn't be a workable etch, and one step's rate isn't a film's etch rate.", "cluster_smiles": "[SiH3][SiH:1]([SiH3])[H:2]", "etchant_smiles": "[OH:3][OH:4].N", "numbered_atoms": "1 is the centre, 2 leaves it, and 3 or an atom like it attacks, and parts from 4. Protons on N, O, S and halogens are free to move, so the names are of the starting forms.", "total_charge": 0, "method": {"search": "A learned potential (OrbMol-v2), with a correction for the solvent that we fitted to DFT, searched at random for the complexes, intermediates and saddles, with protons passing directly or by way of the other molecules. It kept only paths on which the named etchant breaks the named bond, though a water may bind the centre too, and which leave the cluster's other bonds whole. So an attack by another of the molecules, on another bond or on a capping group may be faster. Most of that search ran on a quicker network that we taught to copy the potential, which then refined the lowest. All structures are closed shells, so no path by way of radicals, or of the solid's own electrons and holes, was searched.", "structures_and_vibrations": "B3LYP-D4 in PySCF, in a C-PCM continuum of water with SMD's radii (but at least 2 Å for metals), then converged the lowest candidates, followed each saddle downhill to both its ends by relaxations in short steps, and gave the vibrations, by differences of its forces. Its basis is def2-SVP on H to F, and def2-TZVP on heavier atoms without the main groups' f functions, with diffuse functions on N, chalcogens and halogens. Every structure, vibration and energy here is from DFT or beyond. ", "energies": "Final energies are single points by PySCF, in the def2-TZVPD basis with density fitting, in SMD's continuum of water at 25 °C, with SMD18's radii for Br and I and at least 2 Å for each metal. Elements past Kr have def2's scalar-relativistic core potentials, and there is no other relativity, no spin–orbit coupling and no counterpoise correction. The second continuum is C-PCM, with 1.2 times the van der Waals radii (1.32 Å for H, and at least 2.4 Å for metals) and no surface tensions. The values in a vacuum are on the same structures. There most ions with two or more negative charges don't bind their last electrons, which only the basis holds in. CCSD(T) is a composite estimate of its basis limit in a vacuum, with ωB97M-V's solvation energy added: Hartree–Fock in quadruple zeta, MP2's correlation extrapolated from triple and quadruple zeta (both by PySCF), and Psi4's DLPNO-CCSD(T) less its local MP2 in triple zeta, with its normal cut-offs, but for a tight one on pairs and looser ones on triples. The bases are jun-cc-pV(n+d)Z for H, B to F and Al to Cl, cc-pwCVnZ for the d block, and aug-cc-pwCVnZ less its highest diffuse shell for the heavier p block, with core potentials from Cu on. The d block's outer cores and the heavier p block's d shells are correlated, and other cores are frozen. On 14 small reactions of ours, the local approximation was 0.014 eV (0.6% of their mean size) from canonical CCSD(T) on average, and at most 0.04 eV (3%), and bound every complex a little too weakly.", "charges_and_bond_orders": "Charges, Wiberg's bond orders (both in intrinsic atomic orbitals) and frontier levels are ωB97M-V's in SMD. Atoms are numbered by their lines in that point's own structure, and angles are in degrees.", "free_energies": "A free energy adds to each method's energy the zero-point and thermal terms of a rigid rotor and harmonic oscillator, with Grimme's free-rotor entropy for soft modes, at 1 mol/L. Each state is the lowest arrangement that was found for it, with no symmetry number or entropy of conformers, so values are for one bond. Changes of conformer and of hydrogen bonds, the moves of protons away from an intermediate's centre or within the reactants' and products' complexes, and a metal's uptake of water are all taken to be fast.", "barriers_and_rates": "The barrier is the largest rise in free energy along the path, from the separate reactants, their complex, or any intermediate that is reached before that rise's top. B3LYP-D4, with estimated thermal terms, judges which minima off the path are so reached. But where such a minimum seemed deep enough to raise the barrier, and its way in lay within about 30 kJ/mol of that top, ωB97M-V at 25 °C settles it for all methods. Every method's barrier is along the path that is lowest by ωB97M-V, which needn't be its own lowest. Rates are Eyring's, with no tunnelling or recrossing. The continuum is that of pure water at 25 °C at every temperature, which is a rough stand-in for a hot or concentrated bath, and its own entropy is counted in the energy. Bringing molecules together costs a gas's entropy here, so a barrier from the separate reactants probably grows too fast with temperature, by roughly 15 kJ/mol in 100 K, and these rates give no reliable activation energy."}, "known_errors": "These calculations missed their check against measurements, in every method. On 31 measured rates of molecules in water, ωB97M-V's barriers are 13 kJ/mol (17%) off on average, which is over a hundredfold in rate. It orders 49 of 53 clearly different pairs of molecules' rates rightly, but its differences are about as far off as the measured ones are large. Against 19 etch rates of Si, Ge and their compounds, each taken as one site's barrier, it's 27 kJ/mol (30%) off, and orders only 16 of 21 clear pairs rightly, so it doesn't predict selectivities. Its 22 activation energies are 30 kJ/mol (51%) too low on average. No molecule tested an oxidation, fluoride's attack on Si, or any bond of Si or Ge but Si–O, and nothing tested HfO₂, ZrO₂, a low-k film or any III–V compound but AlN. For Si–Si and Si–H bonds, ωB97M-V's barriers are 4 kJ/mol (5%) off on average against five etch rates of silicon, in baths with no oxidant. In our oxidations by peroxides, ωB97M-V is on average 14 kJ/mol (about 12% of the barrier) above CCSD(T) at 100 highest saddles whose O–O is over 1.7 Å, by up to 49, but on average level with it at 292 shorter ones. So a barrier with a long O–O is probably too high, and its choice between two mechanisms with unlike O–O lengths is unreliable. The products' complex is the lowest oxidised form that was found, which may lie further steps beyond the last saddle. In our own tests, three new searches in place of the one, with an earlier and less thorough way of following them up, moved 102 barriers by 4 kJ/mol (6%) on average, 13 of them by over 10, and by at most 26. Converging and vibrating the structures again in a triple-zeta basis on every atom moved 21 smaller cases' barriers by 1.2 kJ/mol (1.4%) on average, and by at most 4. The forces leave out the grid's response. Adding it, on a finer grid, moved 34 structures' free energies by 0.3 kJ/mol on average (0.4% of a typical barrier), and by at most 3.", "separate_reactants": {"about": "The zero of every level is the cluster alone at 1 mol/L, and the etchant together with its waters at 1 mol/L, each in the continuum. That leaves out the coming together of NH₃ and H₂O₂ from a dilute bath, whose free energy is +3 kJ/mol by ωB97M-V at 1 mol/L, from three waters round each.", "cluster": {"centre": "Si2", "centre's_charge": 0.2, "centre's_neighbours": [{"atoms": "Si2–H7", "group": "H, which leaves", "length_ang": 1.489, "bond_order": 0.96, "charge": -0.11}, {"atoms": "Si2–Si1", "group": "SiH₃", "length_ang": 2.347, "bond_order": 1.01, "charge": 0.4, "angle_from_the_leaving_atom": 110}, {"atoms": "Si2–Si3", "group": "SiH₃", "length_ang": 2.348, "bond_order": 1.01, "charge": 0.4, "angle_from_the_leaving_atom": 110}, {"atoms": "Si2–H8", "group": "H", "length_ang": 1.489, "bond_order": 0.96, "charge": -0.11, "angle_from_the_leaving_atom": 108}], "highest_filled_eV": -9.796, "lowest_empty_eV": 1.121}, "etchant_with_its_waters": {"molecules": "H₂O₂ + NH₃ + 3 H₂O", "highest_filled_eV": -10.094}}, "mechanism": "oxidation in several steps", "lowest_path_found": [{"point": "the reactants' complex", "molecules": "Si₃H₈ + H₂O₂ + NH₃ + 3 H₂O", "free_energy_at_25_C_kJ_per_mol": {"ωB97M-V": 27.0, "PBE0-D3(BJ)": 25.8, "r²SCAN-D4": 27.2, "LC-ωPBE-D3(BJ)": 25.1, "CCSD(T)": 29.3, "ωB97M-V in C-PCM": 37.7}, "energy_without_thermal_terms_by_ωB97M-V_kJ_per_mol": -25.6, "centre": "Si2", "centre's_charge": 0.19, "centre's_neighbours": [{"atoms": "Si2–H4", "group": "H, which leaves", "length_ang": 1.489, "bond_order": 0.96, "charge": -0.11}, {"atoms": "Si2–Si1", "group": "SiH₃", "length_ang": 2.347, "bond_order": 1.01, "charge": 0.39, "angle_from_the_leaving_atom": 109}, {"atoms": "Si2–Si3", "group": "SiH₃", "length_ang": 2.349, "bond_order": 1.01, "charge": 0.4, "angle_from_the_leaving_atom": 109}, {"atoms": "Si2–H14", "group": "H", "length_ang": 1.486, "bond_order": 0.96, "charge": -0.12, "angle_from_the_leaving_atom": 108}], "imaginary_modes_counted_as_real_per_cm": ["7i"]}, {"point": "saddle 1", "what": "Between the two ends of its descents, Si2–O5 forms.", "unstable_mode_per_cm": "75i", "that_mode_mostly_changes": ["Si2–O5"], "free_energy_at_25_C_kJ_per_mol": {"ωB97M-V": 60.5, "PBE0-D3(BJ)": 60.9, "r²SCAN-D4": 55.8, "LC-ωPBE-D3(BJ)": 63.2, "CCSD(T)": 69.4, "ωB97M-V in C-PCM": 64.5}, "energy_without_thermal_terms_by_ωB97M-V_kJ_per_mol": 2.6, "centre": "Si2", "centre's_charge": 0.3, "centre's_neighbours": [{"atoms": "Si2–H4", "group": "H, which leaves", "length_ang": 1.487, "bond_order": 0.94, "charge": -0.14}, {"atoms": "Si2–Si1", "group": "SiH₃", "length_ang": 2.348, "bond_order": 0.98, "charge": 0.37, "angle_from_the_leaving_atom": 121}, {"atoms": "Si2–Si3", "group": "SiH₃", "length_ang": 2.344, "bond_order": 0.99, "charge": 0.38, "angle_from_the_leaving_atom": 118}, {"atoms": "Si2–O5", "group": "O(O)", "length_ang": 2.225, "bond_order": 0.19, "charge": -0.53, "hydrogen_bonds_accepted": 2, "angle_from_the_leaving_atom": 82}, {"atoms": "Si2–H14", "group": "H", "length_ang": 1.537, "bond_order": 0.83, "charge": -0.23, "angle_from_the_leaving_atom": 98}]}, {"point": "intermediate 1", "what": "an adduct", "molecules": "Si₃H₉O₂⁻ + NH₄⁺ + 3 H₂O", "free_energy_at_25_C_kJ_per_mol": {"ωB97M-V": 55.0, "PBE0-D3(BJ)": 57.4, "r²SCAN-D4": 49.6, "LC-ωPBE-D3(BJ)": 61.6, "CCSD(T)": 63.3, "ωB97M-V in C-PCM": 58.9}, "energy_without_thermal_terms_by_ωB97M-V_kJ_per_mol": -7.9, "centre": "Si2", "centre's_charge": 0.37, "centre's_neighbours": [{"atoms": "Si2–H4", "group": "H, which leaves", "length_ang": 1.494, "bond_order": 0.91, "charge": -0.16}, {"atoms": "Si2–Si1", "group": "SiH₃", "length_ang": 2.347, "bond_order": 0.97, "charge": 0.35, "angle_from_the_leaving_atom": 119}, {"atoms": "Si2–Si3", "group": "SiH₃", "length_ang": 2.357, "bond_order": 0.95, "charge": 0.34, "angle_from_the_leaving_atom": 122}, {"atoms": "Si2–O5", "group": "O(O)", "length_ang": 1.975, "bond_order": 0.3, "charge": -0.54, "hydrogen_bonds_accepted": 2, "angle_from_the_leaving_atom": 88}, {"atoms": "Si2–H14", "group": "H", "length_ang": 1.57, "bond_order": 0.76, "charge": -0.27, "angle_from_the_leaving_atom": 94}]}, {"point": "saddle 2", "what": "Between the two ends of its descents, H4–O6 forms, Si2–H4 breaks and O5–O6 breaks.", "unstable_mode_per_cm": "624i", "that_mode_mostly_changes": ["H4–O6", "O5–O6"], "free_energy_at_25_C_kJ_per_mol": {"ωB97M-V": 112.9, "PBE0-D3(BJ)": 96.0, "r²SCAN-D4": 66.1, "LC-ωPBE-D3(BJ)": 132.8, "CCSD(T)": 104.7, "ωB97M-V in C-PCM": 115.4}, "energy_without_thermal_terms_by_ωB97M-V_kJ_per_mol": 57.0, "centre": "Si2", "centre's_charge": 0.5, "centre's_neighbours": [{"atoms": "Si2–H4", "group": "H, which leaves", "length_ang": 1.617, "bond_order": 0.53, "charge": -0.18}, {"atoms": "Si2–Si1", "group": "SiH₃", "length_ang": 2.356, "bond_order": 0.95, "charge": 0.33, "angle_from_the_leaving_atom": 95}, {"atoms": "Si2–Si3", "group": "SiH₃", "length_ang": 2.365, "bond_order": 0.94, "charge": 0.33, "angle_from_the_leaving_atom": 92}, {"atoms": "Si2–O6", "group": "O(O)", "length_ang": 1.763, "bond_order": 0.55, "charge": -0.56, "hydrogen_bonds_accepted": 1, "angle_from_the_leaving_atom": 62}, {"atoms": "Si2–H14", "group": "H", "length_ang": 1.518, "bond_order": 0.8, "charge": -0.22, "angle_from_the_leaving_atom": 156}], "other_changing_bonds": [{"atoms": "H4–O6", "length_ang": 1.751, "bond_order": 0.2}, {"atoms": "O5–O6", "length_ang": 1.677, "bond_order": 0.74}]}, {"point": "the products' complex", "molecules": "Si₃H₇O⁻ + NH₄⁺ + 4 H₂O", "free_energy_at_25_C_kJ_per_mol": {"ωB97M-V": -378.5, "PBE0-D3(BJ)": -381.6, "r²SCAN-D4": -385.3, "LC-ωPBE-D3(BJ)": -381.6, "CCSD(T)": -387.9, "ωB97M-V in C-PCM": -375.5}, "energy_without_thermal_terms_by_ωB97M-V_kJ_per_mol": -443.4, "centre": "Si2", "centre's_charge": 0.72, "centre's_neighbours": [{"atoms": "Si2–H4", "group": "H(N), which leaves", "length_ang": 4.48, "bond_order": 0, "charge": 0.35}, {"atoms": "Si2–Si1", "group": "SiH₃", "length_ang": 2.362, "bond_order": 0.94, "charge": 0.31}, {"atoms": "Si2–Si3", "group": "SiH₃", "length_ang": 2.362, "bond_order": 0.94, "charge": 0.31}, {"atoms": "Si2–O6", "group": "O", "length_ang": 1.621, "bond_order": 0.88, "charge": -1.02, "hydrogen_bonds_accepted": 3}, {"atoms": "Si2–H14", "group": "H", "length_ang": 1.501, "bond_order": 0.88, "charge": -0.18}], "imaginary_modes_counted_as_real_per_cm": ["14i"]}], "barrier": {"at_25_C_kJ_per_mol": {"ωB97M-V": 112.9, "PBE0-D3(BJ)": 96.0, "r²SCAN-D4": 66.1, "LC-ωPBE-D3(BJ)": 132.8, "CCSD(T)": 104.7, "ωB97M-V in C-PCM": 115.4}, "range_over_the_methods_kJ_per_mol": 66.7, "that_range_as_percent_of_ωB97M-V's_barrier": 59, "by_ωB97M-V_it_runs": "from the separate reactants to saddle 2", "its_parts_by_ωB97M-V_kJ_per_mol": {"energy_in_a_vacuum": 66.3, "the_continuum": -9.3, "zero_point_energy": 3.0, "thermal_enthalpy": 0.4, "minus_T_times_entropy": 52.5}, "the_same_rise_by_the_structures'_B3LYP-D4_kJ_per_mol": 108.0}, "rates": [{"celsius": 25, "barrier_by_ωB97M-V_kJ_per_mol": 112.9, "log10_of_the_rate_per_second_with_1_mol_per_L_of_etchant_with_its_parts_together": {"ωB97M-V": -7.0, "PBE0-D3(BJ)": -4.0, "r²SCAN-D4": 1.2, "LC-ωPBE-D3(BJ)": -10.5, "CCSD(T)": -5.5, "ωB97M-V in C-PCM": -7.4}}, {"celsius": 80, "barrier_by_ωB97M-V_kJ_per_mol": 122.8, "log10_of_the_rate_per_second_with_1_mol_per_L_of_etchant_with_its_parts_together": {"ωB97M-V": -5.3, "PBE0-D3(BJ)": -2.8, "r²SCAN-D4": 1.6, "LC-ωPBE-D3(BJ)": -8.2, "CCSD(T)": -4.1, "ωB97M-V in C-PCM": -5.7}}], "another_path": {"mechanism": "oxidation in one step", "points": ["the reactants' complex", {"point": "saddle 3", "what": "Between the two ends of its descents, Si2–O6 forms, H4–O6 forms, Si2–H4 breaks, O5–O6 breaks and H27 moves from O10 to O5.", "unstable_mode_per_cm": "646i", "that_mode_mostly_changes": ["H4–O6", "O5–O6"], "free_energy_at_25_C_kJ_per_mol": {"ωB97M-V": 117.5, "PBE0-D3(BJ)": 98.3, "r²SCAN-D4": 65.2, "LC-ωPBE-D3(BJ)": 135.8, "CCSD(T)": 103.3, "ωB97M-V in C-PCM": 123.3}, "energy_without_thermal_terms_by_ωB97M-V_kJ_per_mol": 66.8, "centre": "Si2", "centre's_charge": 0.49, "centre's_neighbours": [{"atoms": "Si2–H4", "group": "H, which leaves", "length_ang": 1.629, "bond_order": 0.5, "charge": -0.17}, {"atoms": "Si2–Si1", "group": "SiH₃", "length_ang": 2.354, "bond_order": 0.96, "charge": 0.34, "angle_from_the_leaving_atom": 94}, {"atoms": "Si2–Si3", "group": "SiH₃", "length_ang": 2.36, "bond_order": 0.94, "charge": 0.34, "angle_from_the_leaving_atom": 92}, {"atoms": "Si2–O6", "group": "O(O)", "length_ang": 1.762, "bond_order": 0.54, "charge": -0.54, "hydrogen_bonds_accepted": 2, "angle_from_the_leaving_atom": 61}, {"atoms": "Si2–H14", "group": "H", "length_ang": 1.516, "bond_order": 0.8, "charge": -0.22, "angle_from_the_leaving_atom": 155}], "other_changing_bonds": [{"atoms": "H4–O6", "length_ang": 1.721, "bond_order": 0.22}, {"atoms": "O5–O6", "length_ang": 1.698, "bond_order": 0.71}]}, "the products' complex"], "barrier_at_25_C_kJ_per_mol": {"ωB97M-V": 117.5, "PBE0-D3(BJ)": 98.3, "r²SCAN-D4": 65.2, "LC-ωPBE-D3(BJ)": 135.8, "CCSD(T)": 103.3, "ωB97M-V in C-PCM": 123.3}}, "net_reaction": {"about": "That bond's reaction with the neutral reagent, between separate molecules in the continuum with no explicit water, each at 1 mol/L but for water, which is pure. The path's own products may differ from these, as by taking up water. Against eight measured equilibria, ωB97M-V's net reactions are 28 kJ/mol (109%) too favourable for the four in which HF replaces a borate's OH, and 6 (47%) off on average for the rest.", "smiles": "OO + [SiH3][SiH2][SiH3] >> O + O[SiH]([SiH3])[SiH3]", "free_energy_at_25_C_kJ_per_mol": {"ωB97M-V": -398.8, "PBE0-D3(BJ)": -393.0, "r²SCAN-D4": -395.1, "LC-ωPBE-D3(BJ)": -399.4, "CCSD(T)": -409.6, "ωB97M-V in C-PCM": -396.2}, "energy_without_thermal_terms_by_ωB97M-V_kJ_per_mol": -415.7}, "starts_in_the_search": 8244, "series": ["Si–H, with H or SiH₃ on the centre, in which what changes is the number of SiH₃ groups on the centre", "MH–H with two M′H₃ groups, in which what changes is the elements M and M′", "SiH(SiH₃)₂–H with each etchant"], "structures_ang": {"the separate cluster": ["Si 0.111 -1.782 0.814", "Si -0.860 0.305 0.353", "Si 0.521 1.559 -1.073", "H 0.327 -2.533 -0.451", "H 1.427 -1.596 1.481", "H -0.759 -2.597 1.703", "H -2.189 0.105 -0.289", "H -1.071 1.049 1.626", "H -0.070 2.893 -1.359", "H 0.709 0.839 -2.360", "H 1.854 1.757 -0.445"], "the reactants' complex": ["Si 0.713 2.575 0.851", "Si -1.285 1.381 0.546", "Si -2.236 1.949 -1.524", "H -2.242 1.731 1.632", "O 2.142 -1.107 0.203", "O 2.073 -2.548 0.170", "N 1.461 -0.675 2.730", "O -1.201 -1.862 -2.335", "O -0.585 -2.976 0.073", "O 1.015 -0.299 -2.154", "H 0.464 4.025 0.630", "H 1.258 2.400 2.222", "H 1.734 2.123 -0.129", "H -1.027 -0.081 0.615", "H -2.812 3.318 -1.455", "H -3.315 0.999 -1.904", "H -1.201 1.932 -2.592", "H 1.879 -0.888 1.180", "H 1.091 -2.724 0.113", "H 1.886 -1.387 3.328", "H 0.449 -0.745 2.862", "H 1.744 0.233 3.105", "H -2.021 -1.348 -2.356", "H -0.465 -1.198 -2.323", "H -0.977 -2.411 0.757", "H -0.893 -2.582 -0.784", "H 1.395 -0.502 -1.264", "H 0.957 0.666 -2.198"], "saddle 1": ["Si -1.326 1.945 1.863", "Si 0.936 2.199 1.284", "Si 1.388 2.974 -0.882", "H 1.993 1.426 1.988", "O 0.590 0.234 0.298", "O 1.816 -0.430 -0.122", "N -0.468 -1.914 1.508", "O -0.900 -2.515 -2.620", "O -0.987 0.072 -1.814", "O -0.137 -3.945 -0.432", "H -1.459 1.640 3.318", "H -2.077 0.891 1.129", "H -2.034 3.236 1.628", "H 1.113 3.536 2.022", "H 2.382 4.085 -0.897", "H 0.140 3.506 -1.500", "H 1.908 1.921 -1.800", "H -0.072 -1.018 1.072", "H 2.038 0.027 -0.952", "H -0.343 -2.708 0.836", "H 0.021 -2.124 2.383", "H -1.465 -1.793 1.711", "H -0.934 -1.559 -2.349", "H -0.283 -2.544 -3.368", "H -0.406 0.156 -0.998", "H -1.872 0.332 -1.518", "H 0.801 -4.174 -0.524", "H -0.364 -3.455 -1.264"], "intermediate 1": ["Si 1.399 2.816 -0.990", "Si 0.932 1.923 1.129", "Si -1.281 1.955 1.939", "H 2.037 1.263 1.887", "O 0.490 0.148 0.385", "O 1.674 -0.488 -0.187", "N -0.530 -2.060 1.573", "O 0.381 -1.793 -2.292", "O -1.448 0.041 -1.508", "O -0.198 -3.864 -0.585", "H 0.536 4.015 -1.216", "H 1.193 1.921 -2.165", "H 2.806 3.311 -1.072", "H 1.168 3.329 1.787", "H -1.267 2.106 3.425", "H -2.168 0.792 1.644", "H -1.968 3.167 1.404", "H -0.152 -1.143 1.187", "H 1.311 -0.920 -0.997", "H -0.454 -2.795 0.832", "H 0.010 -2.343 2.398", "H -1.511 -1.942 1.844", "H -0.370 -1.149 -2.244", "H 0.664 -1.822 -3.218", "H -0.766 0.177 -0.797", "H -1.473 0.874 -2.000", "H -1.004 -4.319 -0.872", "H -0.011 -3.200 -1.292"], "saddle 2": ["Si 0.724 2.592 0.002", "Si 1.639 0.451 0.357", "Si 3.843 0.862 1.108", "H 1.085 0.303 1.869", "O 0.185 -1.966 -0.528", "O 0.596 -0.923 0.719", "N -2.170 -0.552 1.163", "O -2.009 -3.335 0.387", "O -2.923 0.749 -1.229", "O -0.814 -0.415 -2.513", "H -0.746 2.552 -0.255", "H 0.915 3.475 1.190", "H 1.336 3.292 -1.167", "H 1.944 -0.001 -1.060", "H 3.874 1.754 2.306", "H 4.537 -0.398 1.513", "H 4.710 1.494 0.067", "H 1.026 -2.441 -0.640", "H -1.128 -0.530 1.154", "H -2.535 -0.175 2.042", "H -2.526 -0.002 0.347", "H -2.444 -1.545 1.046", "H -1.178 -2.952 0.010", "H -2.528 -3.613 -0.383", "H -2.748 1.699 -1.153", "H -2.154 0.390 -1.743", "H -0.378 -0.978 -1.821", "H -0.132 0.214 -2.789"], "the products' complex": ["Si -1.072 3.418 -0.364", "Si -0.392 1.447 -1.472", "Si -2.263 0.624 -2.655", "H 0.832 -0.320 2.459", "O 2.291 -1.443 2.316", "O 0.213 0.345 -0.448", "N 0.022 0.290 2.207", "O 2.784 -0.137 -0.089", "O 0.631 -3.497 1.469", "O -0.708 -2.119 -0.465", "H -2.129 3.130 0.647", "H -1.628 4.420 -1.317", "H 0.056 4.071 0.362", "H 0.605 1.874 -2.509", "H -2.791 1.642 -3.608", "H -1.938 -0.599 -3.445", "H -3.374 0.266 -1.729", "H 1.770 -2.235 2.040", "H 0.021 0.384 1.137", "H -0.850 -0.142 2.528", "H 2.574 -1.033 1.464", "H 0.123 1.208 2.650", "H 1.820 0.060 -0.293", "H 3.087 -0.706 -0.812", "H 1.081 -4.249 1.056", "H 0.154 -3.041 0.727", "H -0.348 -1.180 -0.500", "H -0.571 -2.478 -1.354"], "saddle 3": ["Si 0.468 2.459 -0.538", "Si 1.290 0.310 -0.037", "Si 3.511 0.601 0.708", "H 0.724 0.315 1.491", "O -0.297 -2.146 -0.646", "O 0.192 -0.969 0.476", "N -2.469 -0.325 1.065", "O 0.990 -2.766 2.455", "O -3.272 0.616 -1.448", "O -1.300 -0.758 -2.721", "H -1.002 2.447 -0.795", "H 0.693 3.408 0.590", "H 1.108 3.048 -1.751", "H 1.532 -0.272 -1.415", "H 3.596 1.590 1.821", "H 4.080 -0.675 1.235", "H 4.437 1.062 -0.370", "H 0.557 -2.583 -0.806", "H -3.000 -1.159 1.338", "H -2.559 0.383 1.802", "H -1.461 -0.572 0.936", "H -2.842 0.055 0.158", "H 0.712 -2.100 1.786", "H 1.385 -2.241 3.166", "H -2.553 0.169 -1.968", "H -3.051 1.560 -1.482", "H -0.869 -1.273 -1.984", "H -0.600 -0.183 -3.066"]}, "run_times": ["search by a learned potential (OrbMol-v2) plus a model of solvation (28 atoms): 733 s on 32 vCPUs (Intel Xeon).", "convergence of saddles, with the descents to their ends, by B3LYP-D4 in C-PCM water, in PySCF, 3 runs (28 atoms): 821 to 1,163 s each on 8 vCPUs (AMD EPYC).", "relaxation of the lowest candidates by B3LYP-D4 in C-PCM water, in PySCF, 3 runs (28 atoms): 354 to 432 s each on 8 vCPUs (AMD EPYC, Intel Xeon).", "vibrations by B3LYP-D4 in C-PCM water, in PySCF, 7 runs (17 to 28 atoms): 131 to 1,112 s each on 16 vCPUs (AMD EPYC, Intel Xeon).", "search by a learned potential (OrbMol-v2) plus a model of solvation, 3 runs (11 to 17 atoms): 17 to 508 s each on 16 vCPUs (AMD EPYC).", "relaxation of the lowest candidates by B3LYP-D4 in C-PCM water, in PySCF, 5 runs (3 to 17 atoms): 17 to 174 s each on 4 vCPUs (AMD EPYC).", "vibrations by B3LYP-D4 in C-PCM water, in PySCF, 4 runs (3 to 12 atoms): 7 to 205 s each on 4 vCPUs (AMD EPYC).", "search by a learned potential (OrbMol-v2) plus a model of solvation, 2 runs (3 to 4 atoms): 10 to 60 s each on 4 vCPUs (AMD EPYC).", "def2-TZVPD single points in PySCF, in four functionals in SMD water, and in ωB97M-V also in C-PCM and a vacuum, 11 runs (3 to 28 atoms): 18 to 1,102 s each on 4 vCPUs (AMD EPYC, Intel Xeon)."]}